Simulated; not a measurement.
{"formula": "CaYPd2", "space_group": "P4/mmm", "property": "orbital make-up of the electronic states", "method": {"name": "r²SCAN, with Löwdin's projections of the states", "program": "our DFT code", "known_error": "In our tests on 61 crystals, our DFT code and VASP agreed within 0.05 eV on a centre and 1 point on a share nine times in ten, but another choice of orbitals often changes a share by 10 to 60% of itself, and typically moves a centre by 0.1 eV, or by 0.3 for an early metal's d and 0.7 for a metal's p."}, "notes": ["Our DFT code projects the states on free atoms' orbitals, made orthogonal by Löwdin's method, and our own script averages over energy, so counts and shares are approximate.", "A shell's centre is the mean energy of the middle 80% of its filled states, over all its element's atoms, and its marks are the means around their 10% and 90% points. Its count includes its share of the bonds, so a formally empty shell has one too.", "Energies are from the Fermi level, and states are counted down to −12 eV, or −17 for Y 4d. A shell may have gaps between its marks, so its centre is a mean and needn't be a level. Weight in a distant band can pull a mark far out, and the centre too.", "Densities of states are of both spins, and are converged to about 5%, except beside narrow peaks and in dips. Those at the Fermi level are averaged over about 0.1 eV, so beside a steep edge they take in its tail.", "The rest of the states lies in shells that aren't named, such as most elements' outer s, or in no orbital, as between the atoms. Most metals' empty p shells aren't projected on, so their neighbours' counts and shares take in part of that weight.", "The empty d shell of Ca is projected on for the shares, and not for the counts.", "The d shells of Ca and Y are wide enough to take in part of the neighbours' states, so their weight in the filled states and at the Fermi level can be too high."], "caution": "The crystal's structure or ground state is in some doubt; see the notes after the results.", "values": {"filled_shells": {"Y 4d": {"electrons_per_atom": 2.0, "centre_eV": -2.36, "lower_mark_eV": -4.0, "upper_mark_eV": -0.3}, "Pd 4d": {"electrons_per_atom": 9.5, "centre_eV": -3.16, "lower_mark_eV": -3.9, "upper_mark_eV": -2.3}}, "states_at_the_fermi_level_per_eV_per_atom": 0.46, "mean_states_per_eV_per_atom_in_ranges_from_the_fermi_level": {"−1.5 to 0 eV": 0.41, "−0.3 to 0 eV": 0.42, "0 to 0.3 eV": 0.53, "0 to 1.5 eV": 0.64}, "shares_at_the_fermi_level_percent": {"Y 4d": 41, "Ca 3d": 17, "Pd 4d": 13, "the rest": 30}, "states_at_the_fermi_level_per_eV_per_atom_of_its_element": {"Ca 3d": 0.31, "Y 4d": 0.75, "Pd 4d": 0.12}}, "structure": {"cell": {"a": 4.948, "c": 3.481}, "sites": [["Ca", "1a", 0, 0, 0], ["Y", "1c", 0.5, 0.5, 0], ["Pd", "2e", 0, 0.5, 0.5]], "relaxed_in": "r²SCAN", "starting_structure": "a calculated one from the Alexandria database"}, "ground_state": {"method": "r²SCAN", "program": "our DFT code", "energy_above_hull_meV_per_atom": 26, "magnetic_order": "none"}, "notes_on_the_results": {"notes": ["Within 1.5 eV of the Fermi level the density of states, per eV and atom and averaged over about 0.1 eV, is highest (0.83) at the upper end of that range. Within 1.5 eV of the Fermi level it is lowest (0.31) at −0.45 eV.", "The remaining notes are on the crystal's structure and ground state.", "The crystal lies 26 meV per atom above another structure of this formula, one from Alexandria in space group P4/mmm too but with its atoms arranged differently."]}, "run_times": {"this_property": ["Our DFT code, r²SCAN single point with density of states, 2 runs (4 atoms, 490 k-points, 3,211-point k-mesh for the density of states): 14 to 15 s each on 4 vCPUs (AMD EPYC).", "Of these, the runs added for the analysis of the shells (methods run: r²SCAN) used 60 vCPU-seconds.", "Of these, the runs added for the analysis of the Fermi level (methods run: r²SCAN) used 56 vCPU-seconds.", "A calculation may also rest on runs that weren't added for it."]}}